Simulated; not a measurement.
{"formula": "NpPu2N3", "space_group": "Immm", "property": "magnetic ground state among collinear orders", "method": {"name": "r²SCAN", "program": "dft", "known_error": "On compounds of Ce, Yb and the actinides in our tests, it told rightly whether a magnet has a net moment or is an antiferromagnet in 29 of 41, and gave moments to 30 of 43 that have no magnetic order."}, "notes": ["The moments are spins alone, and a site's is that within a sphere whose radius is about 0.4 of its atom's shortest bond.", "A label such as N1 counts that element's sites, in the structure's order.", "The values with spin–orbit coupling rest on a further run, with no atom moved and the spins started along c. All the others leave it out. A small change in an actinide's spin doesn't show that the coupling matters little.", "A partly filled 5f shell has several states in r²SCAN, and a calculation can end in one that is up to 0.1 eV per atom above the lowest, with another gap and another ranking of the magnetic orders. In our tests, r²SCAN's volumes for metals with moments on uranium, plutonium or americium ran from 6% too small to 15% too large.", "The moments on neptunium and plutonium are the spins alone, without the orbital moment, which opposes the spin and is usually as large or larger. The real moments on neptunium and plutonium, and their order, may be quite different, and in many such metals they vanish. With five 5f electrons plutonium's real moment is about 1 μB at most, and with six it is zero, so a larger spin here doesn't mean a larger real moment.", "DFT can miss strong correlation in the 5f bands of neptunium and plutonium, so the real states at the Fermi level may be quite different.", "r²SCAN can give a metal moments that are too large, or that the real one lacks, and can choose the wrong order."], "caution": "Some of these results are doubtful; see the notes after them.", "values": {"magnetic_order": "antiferromagnetic", "kind_of_order_is_decided_in_this_method": true, "net_moment_μB_per_formula_unit": 0.0, "site_moments_μB": {"Np": [2.74, -2.74], "Pu": [4.28, -4.28, 4.23, -4.23], "N1": [0.05, -0.05], "N2": [0.21, -0.21, 0.11, -0.11]}, "with_spin_orbit": {"sizes_of_spin_moments_μB": {"Np": 2.51, "Pu": 4.03, "N": {"from": 0.05, "to": 0.2}}}, "without_it_on_the_same_k_points": {"sizes_of_spin_moments_μB": {"Np": 2.74, "Pu": 4.25, "N": {"from": 0.05, "to": 0.2}}}, "list_of_orders": [{"order": "the ground state's order (spins opposed in half of the Np–Pu pairs at 3.48 Å, none of the Pu–Pu pairs at 3.50 Å, half of the Np–Pu pairs at 4.95 Å, none of the Np–Np pairs at 4.99 Å and half of the Pu–Pu pairs at 4.99 Å)", "energy_meV_per_magnetic_atom": -10.9}, {"order": "parallel spins", "energy_meV_per_magnetic_atom": 0}, {"order": "spins opposed in all of the Np–Pu pairs at 3.48 Å, all of the Pu–Pu pairs at 3.50 Å, all of the Np–Pu pairs at 4.95 Å, none of the Np–Np pairs at 4.99 Å and none of the Pu–Pu pairs at 4.99 Å", "energy_meV_per_magnetic_atom": 13.8}, {"order": "spins opposed in none of the Np–Pu pairs at 3.48 Å, half of the Pu–Pu pairs at 3.50 Å, all of the Np–Pu pairs at 4.95 Å, all of the Np–Np pairs at 4.99 Å and all of the Pu–Pu pairs at 4.99 Å", "energy_meV_per_magnetic_atom": 65}, {"order": "Np opposed to Pu (spins opposed in all of the Np–Pu pairs at 3.48 Å, none of the Pu–Pu pairs at 3.50 Å, all of the Np–Pu pairs at 4.95 Å, none of the Np–Np pairs at 4.99 Å and none of the Pu–Pu pairs at 4.99 Å)", "energy_meV_per_magnetic_atom": 128}]}, "structure": {"cell": {"a": 3.501, "b": 4.951, "c": 10.525}, "sites": [["Np", "2a", 0, 0, 0], ["Pu", "4i", 0, 0, 0.3319], ["N", "2d", 0.5, 0, 0.5], ["N", "4j", 0.5, 0, 0.1608]], "relaxed_in": "r²SCAN", "starting_structure": "a calculated one from the Alexandria database"}, "ground_state": {"method": "r²SCAN", "program": "dft", "energy_above_hull_meV_per_atom": 6}, "notes_on_the_results": {"notes": ["By their coarse meshes of k-points, the list's energies can be several meV off.", "Spins are opposed in half of the Np–Pu pairs at 3.49 Å and in none of the Np–Np pairs at 3.50 Å. The spins form (001) layers 1.8 Å apart, three up and three down. The pairs that N bridges at over 140° are Np–N–Pu at 4.95 Å (178°), half opposed; Np–N–Np at 4.95 Å (180°), all parallel; and Pu–N–Pu at 4.95 Å (176°) and 4.98 Å (180°), half opposed.", "This is the lowest state found from 12 collinear starts. The list's distances and energies, per Np or Pu atom, are from rougher runs with fewer k-points, on the structure relaxed from parallel spins. With the two compared states relaxed and with the full k-points, this state lies 13.7 meV per Np or Pu atom below parallel spins. The list leaves out further states, from +44 up.", "Spin–orbit coupling takes the ground state's density of states at the Fermi level from 0.71 to 0.95 per eV per atom. So large a change may come from a sharp peak, and is then unreliable."]}}